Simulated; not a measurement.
{"guest": "O", "face": "NiAl(100)", "about": "O on the face and between the atoms under it. That bears on whether it gathers at the face of a growing film of NiAl, or is buried in it. The face was cut from the crystal with a = 2.88 Å, with Al outermost.", "coverage": "3 O atoms in the cell, or 4.5 on each nm². One goes under the face while the others stay on their sites.", "method": "Plane-wave PAW DFT in VASP 6.6.1, with its usual datasets at 450 eV. rev-vdW-DF2 made the structures, from the proposals of the learned potential PET-MAD. RPBE, BEEF-vdW and r²SCAN+rVV10 are single points on those, with all lengths scaled to each one's own lattice. The face is an ideal one, in a small cell with no other defect, and energies are electronic unless they say otherwise. The slab is Al40Ni32, 11.5 Å thick with its lowest 24 atoms held, in a cell of 0.66 nm² by 25 Å. Its k-mesh is 3×3 for structures and 4×4 shifted for energies, which are extrapolated from a Gaussian smearing of 0.2 eV, and have a dipole correction. The slab's runs have no spin, and each state was tested for a magnet from one start in rev-vdW-DF2. Against rev-vdW-DF2's, lengths are +1.3% in RPBE, +0.7% in BEEF-vdW, -0.7% in r²SCAN+rVV10. A depth is measured from the surface that a ball of radius 4 Å traces as it rolls over the film's nuclei. An atom is on the face where that is negative, shallow down to 2.15 Å, and deep from there to 4.3 Å.", "search": "PET-MAD relaxed 64 layers on the lone atom's sites, and DFT 2 of them. The layer is the lowest whose atoms all stay apart and on the face. It was then lowered by 1 move of a single atom to a better site on the face. The atom that goes under is PET-MAD's most weakly bound, among those whose removal moves no other by over 0.9 Å, if there are any. PET-MAD relaxed 480 starts of that atom, on the face and under it, and found 86 minima that leave the other atoms on their sites. DFT relaxed the lowest few of each zone, and also started in up to three shallow holes where PET-MAD has no minimum. A zone's state is the lowest that ended there. Any structure in which whole planes of the film had slid was set aside, even if lower, since these values are for the unfaulted film. PET-MAD then tried 96 bands between near minima, and 48 pushes of the atom. A top is the highest saddle that DFT converged on the lowest route that was found between two states, and was followed down on both sides. A route may begin at any site on the face whose depth is less than −0.8 Å, since moves along the face are taken to be easier. A lower state or route may exist, and a hop this near the face needn't have the bulk's barrier. Last, as a test, each buried state with a film atom over 0.6 Å off its clean site was shaken at random, by about 0.08 Å an atom, and relaxed again. One such shake can miss an unstable state.", "known_errors": ["Our check against measurements, mostly quoted ones, had only lone atoms in pure metals, with no halogen and only two on a lattice site. It added the interstitials' zero-point energies. For the deepest H's energy against the enthalpy of solution in the bulk, in 14 cases (H), rev-vdW-DF2 was off by a mean 0.11 eV (24% of their mean size), and by 21% in the changes between them, which met our mark. The first figure is 42% in RPBE, 52% in BEEF-vdW and 23% in r²SCAN+rVV10. For the face's state against the deepest, beside the enthalpy of segregation, in 15 cases (C, S, Si and H), rev-vdW-DF2 was off by a mean 0.29 eV (23% of their mean size), and by 56% in the changes between them, which missed our mark. The first figure is 25% in RPBE, 25% in BEEF-vdW and 30% in r²SCAN+rVV10. Those on a lattice site were off by 0.70 eV (50%) and 0.75 eV (79%), against measurements that we had marked beforehand as weak.", "For the barriers against measured ones, most of which are of diffusion in the bulk and were set beside the inner hop's, in 15 cases (C, H, N and O), rev-vdW-DF2 was off by a mean 0.24 eV (18% of their mean size), and by 34% in the changes between them, which missed our mark. The first figure is 17% in RPBE, 19% in BEEF-vdW and 19% in r²SCAN+rVV10.", "In random samples, the differences between a case's states and tops moved by a mean 0.01 eV (1% of their mean size) and at most 0.10 eV, in 174 cases, with two more k-points each way in rev-vdW-DF2. Lone atoms' formation energies then moved by a mean 0.01 eV (1% of their mean size) and at most 0.14 eV, in 171 cases. The Bader charges' grid wasn't tested.", "Our DFT code, a second code with its own datasets, differed on the energies between states and tops by a mean 0.02 eV (1% of their mean size) and at most 0.14 eV, in 122 cases, and in r²SCAN+rVV10 by a mean 0.02 eV (1% of their mean size) and at most 0.15 eV, in 122 cases. It didn't repeat the formation energies.", "On lattice sites, a larger slab moved those differences in rev-vdW-DF2 by a mean 0.11 eV (13% of their mean size) and at most 0.53 eV, in 18 cases, and the formation energies by a mean 0.09 eV (5% of their mean size) and at most 0.59 eV, in 20 cases.", "Between the atoms, a larger slab moved those differences in rev-vdW-DF2 by a mean 0.08 eV (4% of their mean size) and at most 0.37 eV, in 9 cases, and the formation energies by a mean 0.05 eV (4% of their mean size) and at most 0.20 eV, in 9 cases.", "With three times the starts, on the same potential, 1 of 119 states and 1 of 15 tops were new or over 0.05 eV lower."], "states": {"on the face": {"mean_formation_energy_eV": {"from": "H2O less H2, in the gas", "rev-vdW-DF2": -1.81, "RPBE": -1.45, "BEEF-vdW": -1.76, "r²SCAN+rVV10": -1.85, "range": "0.40 eV, 23% of their mean size", "signs": "agree"}, "in_rev-vdW-DF2": {"depth_Å": -1.26, "height_over_the_clean_face's_outermost_atoms_Å": 1.26, "nearest_neighbours_Å": {"Al": [1.84, 1.88, 1.88]}, "nearest_other_guest_Å": 3.05, "bader_charge_e": -1.7, "largest_move_of_a_film_atom_Å": 1.54, "strain_energy_of_the_film_without_its_guests_on_the_structures_mesh_eV": 1.61, "wavenumbers_cm-1": "372 449 485", "it_and_its_neighbours_Å": "O 0.00 0.00 1.26; Al 1.37 -0.16 0.05; Al -0.83 -1.52 0.55; Al -0.64 1.53 0.37; O -1.60 -2.64 1.62; O -0.12 3.05 1.29"}}, "shallow": {"energy_over_that_on_the_face_eV": {"rev-vdW-DF2": 1.93, "RPBE": 2.14, "BEEF-vdW": 2.16, "r²SCAN+rVV10": 2.26, "range": "0.33 eV, 16% of their mean size", "signs": "agree"}, "in_rev-vdW-DF2": {"depth_Å": 1.14, "height_over_the_clean_face's_outermost_atoms_Å": -1.6, "nearest_neighbours_Å": {"Al": [1.88, 1.91, 1.98, 1.98], "Ni": [2.27]}, "nearest_other_guest_Å": 5.51, "bader_charge_e": -1.77, "largest_move_of_a_film_atom_Å": 2.07, "strain_energy_of_the_film_without_its_guests_on_the_structures_mesh_eV": 1.72, "wavenumbers_cm-1": "205 396 439", "it_and_its_neighbours_Å": "O 0.00 0.00 -1.60; Al 1.09 -0.88 -2.86; Al -0.91 1.11 -2.87; Al 1.20 -0.53 -0.12; Al -0.93 0.98 -0.15; Ni -0.78 -1.81 -0.47; O 2.98 -3.23 1.74; O 4.05 2.28 1.36"}}, "deep": {"energy_over_that_on_the_face_eV": {"rev-vdW-DF2": 2.99, "RPBE": 3.09, "BEEF-vdW": 3.18, "r²SCAN+rVV10": 3.32, "range": "0.33 eV, 10% of their mean size", "signs": "agree"}, "in_rev-vdW-DF2": {"depth_Å": 3.09, "height_over_the_clean_face's_outermost_atoms_Å": -3.28, "nearest_neighbours_Å": {"Al": [1.76, 1.78], "Ni": [1.95, 2.02]}, "nearest_other_guest_Å": 6.11, "bader_charge_e": -1.5, "largest_move_of_a_film_atom_Å": 1.93, "strain_energy_of_the_film_without_its_guests_on_the_structures_mesh_eV": 2.34, "wavenumbers_cm-1": "318 435 689", "it_and_its_neighbours_Å": "O 0.00 0.00 -3.28; Al -1.25 -1.12 -2.76; Al 0.93 1.20 -2.36; Ni 1.09 -1.17 -4.40; Ni -1.26 1.14 -4.37; O 2.47 2.70 1.79; O 3.81 0.13 1.49"}}}, "doubts": ["Some of these results are doubtful; see the notes after them."], "notes_on_the_results": {"doubts": ["The clean slab may be a magnet, as its test with spin gave no usable energy.", "The layer has rebuilt the face, with one of the film's atoms 1.5 Å off its clean site. The film's sites are counted from that form, and other such forms may be lower.", "The shallow state has one of the film's atoms 1.3 Å off its site, so its energy includes that rearrangement.", "The deep state isn't the lowest that was found. A structure with one of the film's atoms moved by over 1.5 Å lies 0.13 eV lower, in rev-vdW-DF2 on the structures' mesh, and such structures weren't sought for themselves."]}, "run_times": ["rev-vdW-DF2 single points on a crystal at several volumes in VASP (2 atoms): 381 s on 16 vCPUs (AMD EPYC).", "RPBE single points on a crystal at several volumes in VASP (2 atoms): 28 s on 16 vCPUs (AMD EPYC).", "BEEF-vdW single points on a crystal at several volumes in VASP (2 atoms): 385 s on 16 vCPUs (AMD EPYC).", "r²SCAN+rVV10 single points on a crystal at several volumes in VASP (2 atoms): 86 s on 16 vCPUs (AMD EPYC).", "a search with the learned potential PET-MAD, 11 runs (72 to 75 atoms): 22 to 6,433 s each on 16 vCPUs (AMD EPYC, Intel Xeon).", "rev-vdW-DF2 relaxation of a slab in VASP, with the learned potential PET-MAD choosing the steps, 26 runs (72 to 75 atoms): 341 to 3,180 s each on 16 vCPUs (AMD EPYC, Intel Xeon).", "rev-vdW-DF2 single point on a slab in VASP, with Bader's charges by critic2, 8 runs (72 to 75 atoms): 458 to 960 s each on 16 vCPUs (AMD EPYC, Intel Xeon).", "RPBE, BEEF-vdW and r²SCAN+rVV10 single points on a slab in VASP, 6 runs (72 to 75 atoms): 2,121 to 4,929 s each on 16 vCPUs (AMD EPYC, Intel Xeon).", "rev-vdW-DF2 test for spin in VASP (72 atoms): 5,121 s on 16 vCPUs (AMD EPYC).", "rev-vdW-DF2 test for spin, force constants of a guest, and single point without it in VASP, 5 runs (75 atoms): 1,786 to 4,535 s each on 16 vCPUs (AMD EPYC, Intel Xeon).", "rev-vdW-DF2 search for a saddle in VASP, with the learned potential PET-MAD choosing the steps, 8 runs (75 atoms): 943 to 2,855 s each on 16 vCPUs (AMD EPYC, Intel Xeon).", "rev-vdW-DF2 relaxations from a saddle's two sides in VASP, with the learned potential PET-MAD choosing the steps, 3 runs (75 atoms): 1,630 to 6,620 s each on 16 vCPUs (AMD EPYC, Intel Xeon).", "rev-vdW-DF2 relaxation of a molecule, and its single points in four functionals, in VASP, 2 runs (2 to 3 atoms): 132 to 209 s each on 16 vCPUs (AMD EPYC)."]}